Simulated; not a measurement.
{"formula": "CH10AlFN2O6P2", "space_group": "Cmcm", "property": "point defect", "of": {"defect": "Mg on Al's site"}, "method": {"name": "r²SCAN+rVV10 supercell at one k-point, searched from several starting structures in PBEsol, corrected for its size, and set against HSE06's band edges", "program": "VASP 6.6.1, with our DFT code for the band edges and the permittivity, and pydefect 0.10.1 for the correction", "known_error": "Twenty-four acceptors' levels were 0.26 eV from measured ones on average, and mostly too deep, and localised holes were up to 0.8 eV too deep; formation energies were 0.5 eV off for Schottky and Frenkel pairs, nearly all in halides, and a like calculation of neutral oxygen vacancies was 0.8 eV off."}, "notes": ["Charges from +1 to −1 were calculated, in a supercell of 92 atoms whose images lie 9.1 Å apart. There, at one mean-value k-point, away from Γ, VASP relaxed eight defect structures with PBEsol, and then, with r²SCAN+rVV10, the best at each charge that the defect held. A relaxation stops, often at its first step in the second functional, once it is predicted to gain under 4 meV more in the first or 8 meV in the second, and that gain is counted. One that runs out of steps may have up to 50 meV left. The size correction (after Kumagai and Oba) uses a static permittivity of 4.6 to 5.6 by axis.", "The remaining notes are on the crystal's structure and ground state.", "The gap in r²SCAN+rVV10 is typically 20 to 30% too narrow, by our tests."], "caution": "Some of these results are doubtful; see the notes after them.", "values": {"host_band_gap_eV": 7.34, "stable_charges": [0, -1], "further_charges_may_be_stable": true, "transition_levels": [{"charges": "0/-1", "above_valence_band_eV": 2.15, "below_conduction_band_eV": 5.18, "kind": "hole localised at the defect"}], "formation_energy_with_fermi_level_at_valence_band_top_eV": {"0": 2.52, "-1": 4.67}, "formation_energy_with_fermi_level_in_mid_gap_eV": 1.01, "growth_for_these_energies": {"chemical_potentials_from_elements_at_0_K_eV": {"Mg": -4.14, "Al": -4.28}, "in_equilibrium_with": ["elemental C", "N₂ gas at 1000 K and 1 bar", "solid NH₄AlF₄ from the Materials Project", "solid AlF₃ from the Materials Project", "solid AlP₃O₉ from the Materials Project", "solid MgP₂O₆"]}, "unpaired_electrons": {"0": 1, "-1": 0}, "capture_of_a_carrier": {"charge_before": 0, "captures": "electron", "zero_phonon_line_eV": 5.18, "relaxation_energy_eV": 1.43, "mean_phonon_energy_meV": 112, "huang_rhys_factor": 12.7, "classical_barrier_to_nonradiative_capture_eV": 2.45, "emission_peak_if_radiative_eV": 3.75, "emission_width_at_300_K_eV": 0.96}}, "structure": {"cell": {"a": 16.613, "b": 7.374, "c": 7}, "sites": [["N", "8g", 0.1782, 0.238, 0.25], ["H", "8f", 0, 0.5167, 0.6261], ["H", "8g", 0.1764, 0.3792, 0.25], ["H", "8g", 0.2373, 0.1919, 0.25], ["H", "16h", 0.1477, 0.1944, 0.1301], ["Al", "4a", 0, 0, 0], ["C", "4c", 0, 0.5726, 0.25], ["P", "8g", 0.0885, 0.7166, 0.25], ["O", "8g", 0.1652, 0.6086, 0.25], ["O", "16h", 0.0807, 0.1639, 0.5701], ["F", "4c", 0, 0.0935, 0.25]], "relaxed_in": "r²SCAN+rVV10", "starting_structure": "a measured one from the Crystallography Open Database"}, "ground_state": {"method": "r²SCAN+rVV10", "program": "our DFT code", "energy_above_hull_meV_per_atom": 0, "magnetic_order": "none"}, "notes_on_the_results": {"notes": ["Aligned by the mean electrostatic potential, HSE06's valence-band top lies 0.71 eV below r²SCAN+rVV10's, and its conduction-band bottom 0.45 eV above r²SCAN+rVV10's, whose gap is 6.17 eV with the supercell's settings. Unless it is said below, a deep level stays put while those edges move, so its depth changes by that edge's shift.", "At the level (0/−1) the hole is localised on a pair of O that were 2.53 Å apart. Its energy is taken from the orbital that it empties, in the distorted cell with that orbital filled, since r²SCAN would spread it out, and moves with the valence-band top from r²SCAN to HSE06. It isn't known whether the defect can turn positive, since no starting structure put a second hole into the first one's distortion.", "At a charge of −1, it has 2 F at 2.00 Å and 4 O at 2.03 Å, where Al had 4 O at 1.87 Å and 2 F at 1.88 Å. At a charge of 0 the defect has the localised hole. It is shared by two O, which close from 2.53 to 2.32 Å and hold 57% and 34% of its orbital.", "By these energies the crystal can't form from F₂, H₂, N₂ and O₂ at 1000 K and 1 bar (−1.09 eV for F, −0.71 eV for H, −1.03 eV for N and −1.10 eV for O), so the growth that needs the least of those gases is taken, whether or not it is the best.", "At a charge of 0 the defect can capture an electron from the conduction-band bottom, which frees 5.18 eV. The atoms then move, by 2.1 amu^½ Å in mass-weighted distance, and give 1.43 eV to phonons, so the emission peaks at 3.75 eV. Of that relaxation, 0.45 eV is the correction for the cell's size, mostly for the ions' polarisation beyond it. The motion and its forces are only those within the cell. By the forces that set off that motion, the phonons' mean energy is 112 meV, and so the Huang–Rhys factor is 13. That makes the band 0.95 eV wide at half its height in the cold, and 0.96 eV at 300 K. The two states' parabolas cross 2.5 eV up, which is the classical barrier to capture without light. Any error in HSE06's gap passes into these energies. Stiff modes rule the phonons' mean energy, so the Huang–Rhys factor is a lower bound. The electron is taken from its band's edge, though by this method it first traps itself in this crystal, by 0.49 eV, which would lower the zero-phonon line by as much. In our tests in GaN, this method's emission peaks were 0.15 to 0.9 eV too low.", "By this method a hole also traps itself in the perfect crystal, by 1.06 eV, so no more than the rest of its depth binds it to the defect.", "With the Fermi level less than 2.66 eV below the conduction-band bottom its energy is below zero, so it would form until it had pushed the Fermi level back.", "Only the nearest neighbours are listed, so longer bonds may be left out. HSE06 often makes so wide a gap too narrow, by a few tenths of an eV or, in the widest, by over 2 eV, so levels may lie further from one edge or both than is given, and one just inside the true gap may be missed. The edges' error also passes into the formation energies of charged states, and of those with a shallow or localised carrier."]}, "run_times": {"this_property": ["Our DFT code, r²SCAN single point (46 atoms, 24 k-points): 11 s on 4 vCPUs (AMD EPYC).", "Our DFT code, r²SCAN single point (46 atoms, 90 k-points): 11 s on 16 vCPUs (AMD EPYC).", "Our DFT code, r²SCAN single point with band energies, 2 runs (46 atoms, 24 k-points): 8 s (bands at 18 k-points) and 11 s (bands at 33 k-points) on 16 vCPUs (AMD EPYC).", "Our DFT code, HSE06 single point with band energies (46 atoms, 3×3×3 k-mesh, bands at 2 k-points): 2.1 min on 16 vCPUs (AMD EPYC).", "Our DFT code, r²SCAN single point with band energies (46 atoms, 48 k-points, bands at 4 k-points): 8 s on 16 vCPUs (AMD EPYC).", "Our DFT code, r²SCAN DFPT Γ-point phonons, permittivity and Born charges with their ground state (46 atoms, 24 k-points, further k-points of its own for the field's response): 65 s on 16 vCPUs (AMD EPYC).", "pydefect, finite-size charge corrections, 16 runs: 2 to 4 s each on 4 vCPUs, summing to 42 s.", "Its runs, timed or not, include those on the perfect crystal, and any on an element, but not those behind its hull of competing phases."]}}